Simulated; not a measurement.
{"formula": "SrCeCuTe3", "space_group": "Cmcm", "property": "electric field gradients and quadrupole couplings", "method": {"name": "r²SCAN+rVV10", "program": "dft", "known_error": "In our tests on 74 crystals, none a known magnet or with a U, 83 quadrupole couplings lay typically 10% from the measured ones, but small ones can be far off, and in four salts with nearly degenerate d orbitals Fe's Mössbauer splittings were mostly 1.6 to 3 times too large."}, "notes": ["The gradients are for atoms at rest. Vzz is the tensor's principal value of largest size. A coupling is the size of eQVzz/h, for the isotope's tabulated quadrupole moment Q (Stone, IAEA, INDC(NDS)-0833, 2021). A site's number counts its element's sites in the structure's order.", "Spin–orbit coupling is left out, which can move the gradients at and beside Ce and Te. In our tests it moved some heavy elements' by next to nothing, and Bi's in Bi₂Se₃ by over half.", "The gradients are those of the magnetic state, whose order, uneven filling of the orbitals or slight distortion can give a site a gradient or an asymmetry that the structure's symmetry forbids. Where it makes a site's atoms differ, the largest is given. An NQR line leaves out the hyperfine field of that order, which would split it.", "The remaining notes are on the crystal's structure and ground state.", "r²SCAN leaves the 4f electron of trivalent Ce at the Fermi level, which can make an insulator a metal. A partly filled 4f shell has several states in r²SCAN, and a calculation can end in one that is up to 0.1 eV per atom above the lowest.", "Beside the open 4f shell of trivalent Ce, Eu or Yb, the gap in r²SCAN+rVV10 usually opens at the 4f levels, and was 4 to 8 times too narrow in our tests on five oxides.", "r²SCAN+rVV10 can choose the wrong magnetic order, or give one to a crystal that really has none."], "caution": "Some of these results are doubtful; see the notes after them.", "values": {"sites": {"Sr": {"Vzz_1e21_V_per_m2": -2.81, "asymmetry": 0.35, "isotope": "87Sr", "quadrupole_coupling_size_MHz": 20.7, "highest_NQR_line_MHz": 3.42}, "Ce": {"Vzz_1e21_V_per_m2": null}, "Cu": {"Vzz_1e21_V_per_m2": -0.93, "asymmetry": 0.32, "Vzz_axis": "along c", "isotope": "63Cu", "quadrupole_coupling_size_MHz": 4.95, "highest_NQR_line_MHz": 2.52}, "Te1": {"Vzz_1e21_V_per_m2": -14.3, "asymmetry": 0.82}, "Te2": {"Vzz_1e21_V_per_m2": 14.8, "asymmetry": 0.09}}}, "structure": {"cell": {"a": 4.41, "b": 14.416, "c": 11.742}, "sites": [["Sr", "4c", 0, 0.248, 0.25], ["Ce", "4a", 0, 0, 0], ["Cu", "4c", 0, 0.5302, 0.25], ["Te", "4c", 0, 0.9224, 0.25], ["Te", "8f", 0, 0.3553, 0.5751]], "relaxed_in": "r²SCAN+rVV10", "starting_structure": "a calculated one from the Open Quantum Materials Database"}, "ground_state": {"method": "r²SCAN+rVV10", "program": "dft", "energy_above_hull_meV_per_atom": 22, "magnetic_order": "antiferromagnetic", "kind_of_order_is_decided_in_this_method": false}, "notes_on_the_results": {"notes": ["In 10²¹ V/m², Vzz comes out as −1.1 (asymmetry 0.72) at Ce. That isn't given as a value, since the f shell may be partly filled, and this calculation can't be relied on for which of its orbitals are filled.", "By Löwdin's projections, Cu's d orbitals hold 9.83 electrons, and dxy + dx²−y² − (dxz + dyz)/2 − dz² is +0.01, with z along the axis of Vzz. These counts move charge from anions to cations, so they compare only between sites with like neighbours, and to about 0.03 electron. A positive imbalance makes Vzz more positive, but uneven p orbitals, which aren't counted, often outweigh it.", "Where the asymmetry is near 1, Vzz's sign and axis say little.", "The remaining notes are on the crystal's structure and ground state.", "The magnetic order is undecided, since the states that were compared may fill their orbitals differently."]}, "run_times": {"this_property": ["r²SCAN+rVV10 single point with electric field gradients (24 atoms, 60 k-points, spin-polarised): 2.5 min on 16 vCPUs (Intel Xeon).", "r²SCAN+rVV10 single point (24 atoms, 60 k-points, spin-polarised): 3.7 min on 16 vCPUs (Intel Xeon).", "Together these used 98 vCPU-minutes."]}}